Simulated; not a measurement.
{"material": "amorphous SiO₂/largely crystalline HfO₂ with an oxide layer of 75% C and 25% La", "family": "dipole layers between amorphous silica and largely crystalline hafnia", "design": {"dopant": "La", "codopant": "C", "share": 75}, "added_cations_1e14_per_cm2": {"C": 5.44, "La": 1.81}, "method": "Learned potentials made this structure. NEP89 quenched the two films, and PET-MAD relaxed them, and then, with every mass set to 25 u, melted the middle of the stack at 5000 K, held it at 3200 K for 4.5 ps, cooled it to 1400 K in 9 ps and then to 100 K, and relaxed it. r²SCAN at 500 eV (PAW, Γ point, dipole correction) then relaxed it for up to 12 steps, towards 0.12 eV/Å. Atoms tagged 0 stayed where the potentials put them, and those tagged 2 moved as one body. The undoped stacks' and crystalline oxides' values were calculated beforehand in the DFT code, with the same PAW files. A threshold shift is the vacuum step of a blank, which is the same stack with a layer of HfO₂, less this stack's. In trials with C alone, no chain of bonds joined the silica to the hafnia in 12 of 16 cells. The shift of such a cell is that of two separate faces with the oxide between them, and not of a bonded gate stack. About half of the carbon was free CO₂.", "check_against_measurements": "This method missed its check: for six elements, differences between mean shifts were 0.32 V off, where 0.25 was allowed and predicting no change gives 0.44. That supports a large change's direction, and not its size. The other quantities are unchecked.", "limits": "There is no silicon channel, gate metal or fixed charge, and the layer was put at the interface by hand. The potentials have no explicit long-range electrostatics. PET-MAD's energies favour large dipoles more than r²SCAN's do, so it probably exaggerates differences between layers. The slab's free faces can set its gap. The melt's height is fixed by an assumed volume for each oxide, which the added thickness mostly repeats.", "note": "This is one small glass. Its step scatters from glass to glass by 0.6 to 1.2 V, depending on the layer, so only the mean of many is a prediction. A state's shares are as the DFT code divides it among the atoms, and another division would give other shares.", "zero_of_the_shifts": "The blank only adds HfO₂ to HfO₂, which should shift nothing, yet its vacuum step lies 0.26 ± 0.05 V from that of the stack with no layer, for an unknown cause. So the zero of these shifts is unsure by about that much, and those from the blank were mostly more negative than the measured ones.", "r2SCAN": {"vacuum_step_hafnia_less_silica_eV": -1.75, "slab_gap_eV": 4.349, "highest_filled_state_shares": {"Si": 0.01, "O": 0.94, "Hf": 0.0, "C": 0.02, "La": 0.03}, "lowest_empty_state_shares": {"Si": 0.0, "O": 0.39, "Hf": 0.6, "C": 0.0, "La": 0.0}, "threshold_shift_V": 0.056, "largest_force_left_eV_per_angstrom": 0.114, "dopants": {"C": {"effective_coordination_number": 2.3, "oxygen_bond_angstrom": 1.201, "share_of_its_oxygens_on_Si": 0.07, "share_of_its_oxygens_on_Hf": 0.14}, "La": {"effective_coordination_number": 5.83, "oxygen_bond_angstrom": 2.455, "share_of_its_oxygens_on_Si": 0.08, "share_of_its_oxygens_on_Hf": 0.54}}, "Si_O_Si_bridges": 46, "oxygens_on_one_Si": 4, "O_O_bonds": 0}, "structure_from_the_learned_potentials": {"cell_angstrom": [10.5, 10.5, 30.0], "elements": "Si O O O O O Si O O O O O Si Si O Si O O O Si O O O Si O Si Si Si O O Si Si O Si Si Si O O O Si Si O Si O O Si O O O O O Si O Si O O O O Si O Si O Si O O O O O O O O O O O O O O O Hf Hf O O O O O Hf Hf Hf Hf O O O O O O O Hf O Hf Hf O Hf O Hf Hf O O O O O Hf O O O O O O Hf O O O Hf O O Hf Hf O Hf O O Hf O Hf Hf O Hf O O O O O O Hf Hf O O C O C La C O O O C O O O O C O C La O O O O", "tags": "11011111001111111000010010000111011000100000100000101010101000101110011111122212122121211121221121222221222111211212211212111112221221221112221111111111111111111111111", "positions_angstrom": [[9.899, 1.942, 11.554], [1.521, 4.93, 12.973], [5.498, 1.942, 7.708], [5.113, 8.652, 11.74], [8.782, 3.023, 11.173], [3.391, 7.708, 10.005], [2.378, 6.649, 9.336], [5.024, 3.336, 14.389], [8.62, 5.064, 6.608], [3.021, 6.167, 7.914], [4.55, 1.551, 12.439], [7.484, 5.178, 11.715], [6.383, 9.101, 10.811], [7.384, 3.554, 11.743], [3.56, 6.556, 12.337], [6.573, 2.883, 14.694], [5.557, 6.341, 10.524], [2.45, 4.68, 5.705], [6.457, 4.384, 7.937], [3.416, 8.642, 6.169], [3.221, 0.674, 7.348], [7.992, 5.968, 9.267], [1.993, 8.897, 6.965], [6.089, 3.212, 6.886], [2.97, 9.544, 13.934], [8.752, 9.887, 7.23], [2.376, 6.126, 6.399], [6.188, 8.374, 7.72], [5.011, 3.895, 5.882], [4.152, 1.488, 9.824], [2.722, 5.219, 11.937], [5.324, 1.508, 10.991], [9.232, 0.253, 5.931], [7.192, 6.371, 10.637], [1.159, 3.473, 13.634], [0.744, 7.982, 7.492], [3.233, 3.182, 7.701], [9.786, 8.64, 7.403], [1.005, 7.454, 9.011], [7.53, 5.58, 7.724], [8.826, 3.444, 6.509], [0.48, 1.343, 7.548], [0.002, 1.269, 5.988], [3.533, 9.895, 5.139], [2.188, 5.425, 10.402], [3.462, 3.5, 6.101], [7.404, 2.807, 6.038], [4.726, 8.61, 7.102], [8.807, 0.345, 8.549], [3.287, 2.171, 5.194], [0.238, 3.699, 14.912], [3.953, 1.818, 8.25], [8.414, 9.819, 13.934], [2.821, 0.724, 5.742], [3.754, 3.972, 12.055], [9.991, 2.781, 5.582], [6.197, 2.878, 10.85], [9.069, 2.975, 8.051], [4.418, 7.308, 11.186], [6.768, 6.92, 7.302], [9.789, 1.638, 8.608], [0.836, 6.633, 6.561], [3.988, 2.865, 13.228], [7.237, 9.408, 7.056], [6.37, 0.229, 10.962], [10.465, 1.598, 10.078], [0.55, 2.564, 12.455], [3.229, 7.18, 5.488], [1.272, 0.677, 5.228], [7.54, 7.933, 11.118], [7.284, 2.946, 13.228], [6.073, 8.788, 9.257], [10.101, 8.493, 17.214], [9.565, 5.253, 17.328], [0.242, 3.973, 19.65], [10.06, 5.381, 24.812], [2.003, 5.387, 24.851], [7.571, 3.639, 23.043], [6.978, 0.149, 20.679], [0.855, 0.131, 24.432], [7.106, 8.331, 16.745], [10.097, 3.631, 22.855], [2.004, 8.88, 24.851], [0.266, 6.934, 19.595], [4.804, 5.393, 24.793], [1.675, 0.147, 20.759], [3.435, 8.886, 23.317], [1.834, 3.541, 20.768], [4.393, 1.872, 19.604], [5.896, 8.776, 20.692], [4.806, 1.892, 24.795], [3.039, 0.161, 19.244], [10.097, 7.133, 22.855], [4.846, 7.138, 22.835], [5.567, 0.238, 19.113], [5.867, 5.587, 20.428], [8.688, 5.389, 23.339], [3.01, 3.411, 19.195], [8.687, 1.889, 23.339], [0.855, 7.134, 24.434], [7.573, 7.141, 23.044], [6.096, 0.141, 24.427], [4.805, 8.89, 24.791], [4.321, 9.066, 19.44], [0.856, 3.632, 24.434], [2.317, 0.133, 23.033], [4.845, 3.636, 22.838], [9.423, 2.048, 17.387], [0.664, 8.9, 21.06], [5.581, 3.413, 19.042], [6.097, 3.64, 24.426], [8.823, 6.595, 14.624], [8.214, 7.248, 19.313], [7.245, 5.39, 24.856], [8.365, 1.807, 21.121], [2.319, 3.636, 23.036], [10.06, 8.889, 24.811], [9.665, 8.837, 19.683], [8.386, 8.954, 21.248], [2.006, 1.882, 24.851], [0.639, 1.861, 20.875], [6.097, 7.14, 24.424], [8.233, 3.623, 19.249], [5.062, 9.416, 14.922], [9.38, 5.408, 19.262], [9.292, 3.678, 16.249], [5.251, 7.987, 17.959], [3.436, 1.885, 23.319], [7.247, 1.892, 24.861], [7.569, 0.142, 23.045], [6.865, 3.684, 20.656], [7.244, 8.892, 24.857], [3.435, 5.388, 23.319], [7.051, 7.108, 20.922], [2.316, 7.136, 23.032], [8.687, 8.891, 23.338], [3.102, 7.356, 19.21], [2.619, 5.394, 21.207], [1.149, 7.143, 16.14], [4.844, 0.139, 22.838], [10.064, 1.882, 24.808], [10.095, 0.129, 22.852], [1.898, 7.247, 20.779], [9.6, 1.88, 19.46], [3.211, 1.886, 16.718], [5.883, 1.888, 21.017], [3.098, 3.025, 16.568], [2.567, 2.707, 14.004], [4.024, 9.484, 14.41], [4.469, 5.417, 18.527], [9.044, 0.362, 13.642], [7.448, 3.884, 15.614], [0.239, 0.05, 19.239], [6.576, 1.444, 15.397], [0.364, 7.79, 16.667], [8.277, 0.037, 19.132], [6.596, 6.85, 14.036], [8.322, 5.38, 21.217], [3.17, 8.929, 21.205], [6.276, 7.527, 17.229], [9.285, 0.608, 12.328], [7.704, 6.728, 14.337], [7.986, 0.072, 16.306], [3.012, 4.184, 16.476], [6.295, 6.267, 17.099], [9.444, 1.172, 14.533], [3.134, 1.851, 21.236]]}, "structure_after_r2SCAN": {"cell_angstrom": [10.5, 10.5, 30.0], "elements": "Si O O O O O Si O O O O O Si Si O Si O O O Si O O O Si O Si Si Si O O Si Si O Si Si Si O O O Si Si O Si O O Si O O O O O Si O Si O O O O Si O Si O Si O O O O O O O O O O O O O O O Hf Hf O O O O O Hf Hf Hf Hf O O O O O O O Hf O Hf Hf O Hf O Hf Hf O O O O O Hf O O O O O O Hf O O O Hf O O Hf Hf O Hf O O Hf O Hf Hf O Hf O O O O O O Hf Hf O O C O C La C O O O C O O O O C O C La O O O O", "tags": "11011111001111111000010010000111011000100000100000101010101000101110011111122212122121211121221121222221222111211212211212111112221221221112221111111111111111111111111", "positions_angstrom": [[9.924, 2.024, 11.523], [1.595, 4.986, 12.972], [5.498, 1.942, 7.708], [5.132, 8.666, 11.715], [8.808, 3.094, 11.105], [3.395, 7.733, 9.986], [2.377, 6.676, 9.323], [5.039, 3.484, 14.244], [8.62, 5.064, 6.608], [3.021, 6.167, 7.914], [4.599, 1.571, 12.403], [7.449, 5.19, 11.694], [6.407, 9.113, 10.798], [7.382, 3.565, 11.658], [3.62, 6.549, 12.299], [6.568, 2.994, 14.58], [5.573, 6.375, 10.463], [2.45, 4.68, 5.705], [6.457, 4.384, 7.937], [3.416, 8.642, 6.169], [3.221, 0.674, 7.348], [8.014, 5.967, 9.258], [1.993, 8.897, 6.965], [6.089, 3.212, 6.886], [2.568, 9.634, 13.567], [8.752, 9.887, 7.23], [2.376, 6.126, 6.399], [6.188, 8.374, 7.72], [5.011, 3.895, 5.882], [4.159, 1.46, 9.816], [2.75, 5.243, 11.885], [5.356, 1.507, 10.948], [9.232, 0.253, 5.931], [7.203, 6.386, 10.614], [1.227, 3.529, 13.603], [0.744, 7.982, 7.492], [3.233, 3.182, 7.701], [9.786, 8.64, 7.403], [1.001, 7.472, 9.012], [7.53, 5.58, 7.724], [8.826, 3.444, 6.509], [0.48, 1.343, 7.548], [0.002, 1.269, 5.988], [3.533, 9.895, 5.139], [2.169, 5.462, 10.383], [3.462, 3.5, 6.101], [7.404, 2.807, 6.038], [4.726, 8.61, 7.102], [8.807, 0.345, 8.549], [3.287, 2.171, 5.194], [0.357, 3.792, 14.903], [3.953, 1.818, 8.25], [8.561, 9.958, 14.012], [2.821, 0.724, 5.742], [3.733, 3.955, 11.928], [9.991, 2.781, 5.582], [6.214, 2.881, 10.748], [9.069, 2.975, 8.051], [4.439, 7.33, 11.146], [6.768, 6.92, 7.302], [9.789, 1.638, 8.608], [0.836, 6.633, 6.561], [4.01, 2.901, 13.132], [7.237, 9.408, 7.056], [6.408, 0.238, 10.947], [10.485, 1.613, 10.068], [0.566, 2.668, 12.418], [3.229, 7.18, 5.488], [1.272, 0.677, 5.228], [7.558, 7.943, 11.102], [7.26, 2.902, 13.114], [6.082, 8.8, 9.252], [10.034, 8.792, 17.056], [9.553, 5.508, 17.13], [0.177, 4.266, 19.483], [9.998, 5.701, 24.6], [1.941, 5.707, 24.639], [7.509, 3.959, 22.831], [6.928, 0.462, 20.468], [0.793, 0.451, 24.22], [7.031, 8.584, 16.545], [10.035, 3.95, 22.642], [1.942, 9.2, 24.639], [0.222, 7.22, 19.418], [4.742, 5.713, 24.581], [1.65, 0.459, 20.548], [3.373, 9.205, 23.105], [1.807, 3.853, 20.557], [4.35, 2.188, 19.342], [5.848, 9.098, 20.504], [4.744, 2.212, 24.583], [3.001, 0.467, 19.029], [10.035, 7.453, 22.643], [4.784, 7.457, 22.622], [5.535, 0.54, 18.899], [5.808, 5.922, 20.221], [8.626, 5.708, 23.127], [2.932, 3.717, 18.958], [8.625, 2.208, 23.127], [0.793, 7.453, 24.222], [7.511, 7.46, 22.832], [6.034, 0.461, 24.214], [4.743, 9.21, 24.579], [4.287, 9.377, 19.234], [0.794, 3.952, 24.222], [2.255, 0.453, 22.821], [4.783, 3.956, 22.626], [9.381, 2.33, 17.271], [0.63, 9.212, 20.867], [5.522, 3.757, 18.826], [6.035, 3.96, 24.214], [8.797, 6.67, 14.477], [8.179, 7.558, 19.103], [7.183, 5.71, 24.644], [8.324, 2.106, 20.928], [2.257, 3.956, 22.824], [9.998, 9.209, 24.599], [9.635, 9.148, 19.504], [8.342, 9.257, 21.046], [1.945, 2.202, 24.639], [0.625, 2.18, 20.719], [6.035, 7.46, 24.211], [8.174, 3.942, 19.069], [4.52, 9.506, 14.82], [9.325, 5.718, 19.044], [9.297, 3.9, 16.081], [5.244, 8.212, 17.839], [3.374, 2.205, 23.107], [7.186, 2.212, 24.649], [7.507, 0.462, 22.833], [6.782, 4.021, 20.443], [7.183, 9.212, 24.645], [3.373, 5.708, 23.107], [7.012, 7.429, 20.709], [2.254, 7.456, 22.82], [8.625, 9.211, 23.125], [3.02, 7.703, 18.986], [2.599, 5.711, 20.977], [1.082, 7.48, 15.925], [4.782, 0.458, 22.626], [10.003, 2.202, 24.595], [10.033, 0.449, 22.64], [1.853, 7.564, 20.572], [9.59, 2.247, 19.325], [3.715, 2.174, 16.713], [5.834, 2.208, 20.773], [3.453, 3.269, 16.428], [2.611, 2.707, 13.943], [3.554, 9.571, 14.177], [4.37, 5.754, 18.347], [9.07, 0.548, 13.652], [7.464, 4.057, 15.4], [0.197, 0.379, 19.077], [6.498, 1.615, 15.383], [0.3, 8.101, 16.486], [8.235, 0.297, 18.943], [6.56, 7.01, 13.948], [8.26, 5.706, 21.013], [3.133, 9.25, 20.993], [6.24, 7.763, 17.056], [9.31, 0.717, 12.333], [7.673, 6.844, 14.222], [7.968, 0.321, 16.317], [3.226, 4.392, 16.219], [6.257, 6.505, 16.924], [9.346, 1.468, 14.483], [3.117, 2.177, 21.008]]}, "run_times": ["melt and quench of 2 cells with the learned potential PET-MAD, 64 runs (167 atoms): 2,798 to 6,594 s each on 4 vCPUs (AMD EPYC, Intel Xeon).", "r²SCAN relaxation, 121 runs (167 atoms): 194 to 1,022 s each on 16 vCPUs (AMD EPYC, Intel Xeon).", "HSE06 single point, 4 runs (167 atoms): 457 to 934 s each on 16 vCPUs (AMD EPYC, Intel Xeon)."]}